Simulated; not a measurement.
{"formula": "ScPdZn4", "space_group": "F-43m", "property": "optical response and colour of a metal", "method": {"name": "r²SCAN", "program": "dft", "known_error": "In our tests on 21 metals, its reflectance near 633 nm missed the measured one by 4 percentage points in the median, but by 19 to 28 in copper, TiN and AuAl₂, and in an earlier test by 38 in VN."}, "notes": ["The spectrum is that of independent particles, without local fields or spin–orbit coupling. The free electrons' damping isn't calculated, but taken as 0.1 eV. The transitions between bands are smeared by 0.1 eV, and their lifetimes, which would smooth peaks and dips, are left out.", "A reflectance is a flat surface's at normal incidence, and the colour is that of its mirror reflection in daylight. They and ε are means over polarisations. The film is free-standing and has that mean ε, and the sunlight is AM1.5G. The sphere is far smaller than the wavelength, and a value for a range is a mean over photon energy. The dip is the lowest clear local minimum from 390 to 750 nm, and its place is only rough.", "These are the figures of the magnetic order that is given, and can change much with that order. The plasma energy and colour can be far off if the moments are false.", "The lowest plasmon is taken as the first energy at which ε₁ rises through zero with an ε₂ under 2, or under 5 if that zero is sharp. The strongest peak of energy loss can lie far higher. Over 8 eV ε₁ often grazes zero, so the plasmon can be many eV wide, and another zero could have counted. Its energy hasn't been tested against measurement."], "caution": "The crystal's structure or ground state is in some doubt; see the notes after the results.", "values": {"unscreened_plasma_energy_of_free_electrons_eV": 3.22, "lowest_plasmon_eV": 12.53, "interband_onset_eV": null, "reflectance_percent": {"450 nm": 45, "550 nm": 59, "633 nm": 68, "650 nm": 68}, "permittivity_at_633_nm": {"ε1": -12, "ε2": 32}, "dip_in_reflectance": {"wavelength_nm": 500, "reflectance_percent": 41}, "interband_ε2": {"0.5 eV": 17, "0.75 eV": 12, "1 eV": 24, "1.25 eV": 33, "1.5 eV": 38, "2 eV": 28, "3 eV": 16, "5 eV": 7.6}, "plasmonic_quality_−ε1/ε2_at_633_nm": 0.38, "colour_CIELAB": {"L*": 81, "a*": 8, "b*": 14, "C*": 17}, "sunlight_absorbed_by_an_opaque_piece_percent": 43, "daylight_through_a_10_nm_film_percent": 27, "absorption_of_a_small_sphere_in_water_um2_per_um3": {"400 to 700 nm": 14, "700 to 1350 nm": 2.8}, "mean_interband_ε2_from_800_to_2500_nm": 24}, "structure": {"cell": {"a": 7.109}, "sites": [["Sc", "4a", 0, 0, 0], ["Pd", "4c", 0.25, 0.25, 0.25], ["Zn", "16e", 0.6246, 0.6246, 0.6246]], "relaxed_in": "r²SCAN", "starting_structure": "a calculated one from the Alexandria database"}, "ground_state": {"method": "r²SCAN", "program": "dft", "energy_above_hull_meV_per_atom": 28, "magnetic_order": "ferromagnetic", "kind_of_order_is_decided_in_this_method": false}, "notes_on_the_results": {"notes": ["The mean ε₁ first rises through zero at 0.63 eV, but with an ε₂ of 12 that is too damped to count as a plasmon. The lowest zero that is sharp, or has little loss, is the plasmon at 12.53 eV.", "Up to 8 eV, the mean ε₂ of the transitions between bands has local peaks of 43 at 1.7 eV and 20 at 3.8 eV. It is already over 1 at 0.3 eV, the lowest energy that is looked at, so no onset is given. A clear window, in which it stays under 1 just above the plasmon, is looked for only where the plasmon lies under 5 eV.", "Between 0.5 and 5 eV, a small sphere of it in water absorbs with its most prominent peak at 2.36 eV, where its cross-section for each volume is 23 μm² per μm³ and ε is −2.1 + 11i. By 5 eV that cross-section has risen further, to 70. The sphere's plasmon needs ε₁ near −3.5 and a small ε₂.", "The remaining notes are on the crystal's structure and ground state.", "The magnetic order is undecided, since the lowest states are too close to rank with confidence. DFT often gives a metal weak moments that the real one lacks, so this one's may not be real."]}, "run_times": {"this_property": ["r²SCAN single point with independent-particle optics (6 atoms, 1,024 k-points, 78 bands, k·p interpolation between the k-points, spin-polarised): 61 s on 4 vCPUs (AMD EPYC)."]}}